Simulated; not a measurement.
{"formula": "NbRu5Si4", "space_group": "P4/mmm", "property": "Bader charges", "method": {"name": "r²SCAN, with Bader's analysis of the density", "program": "our DFT code", "known_error": "In our tests on over 100 crystals, our DFT code's and VASP's mean charges of an element differed by 0.01 e in the median, and by about 0.3 e at most, in perchlorates, where our DFT code's match a calculation with all the electrons."}, "notes": ["Sites are numbered by element in the order of the structure's list, and are given only where an element's atoms differ by 0.05 e or more.", "A Bader charge is not an oxidation state: in a salt it's usually smaller, and in an alloy it also counts how the atoms share the space.", "Our own script averages the atoms' charges, and gives any maximum of the density on a bond between two like atoms of a non-metal or metalloid to those atoms.", "Electrons between the atoms, as in an electride, count as an atom's unless the density has a maximum there."], "structure": {"cell": {"a": 2.908, "c": 15.391}, "sites": [["Nb", "1a", 0, 0, 0], ["Ru", "1d", 0.5, 0.5, 0.5], ["Ru", "2h", 0.5, 0.5, 0.1249], ["Ru", "2h", 0.5, 0.5, 0.3123], ["Si", "2g", 0, 0, 0.2109], ["Si", "2g", 0, 0, 0.4042]], "relaxed_in": "r²SCAN", "starting_structure": "a calculated one from the Alexandria database"}, "values": {"mean_charges_e": {"Nb": 1.03, "Ru": -0.86, "Si": 0.82}, "charges_of_unlike_sites_e": {"Ru1": -0.76, "Ru2": -1.01, "Ru3": -0.77}, "mean_basin_volumes_Å3": {"Nb": 13.7, "Ru": 15.7, "Si": 9.5}}, "ground_state": {"method": "r²SCAN", "program": "our DFT code", "energy_above_hull_meV_per_atom": 20, "magnetic_order": "none"}, "run_times": {"this_property": ["Our DFT code, r²SCAN single point with Bader charges (10 atoms, 676 k-points): 26 s on 4 vCPUs (AMD EPYC)."]}}